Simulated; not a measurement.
{"formula": "NaBaBO3", "space_group": "C2/m", "property": "elastic stiffness", "method": {"name": "r²SCAN, from the stresses under strains of about 1% with the atoms relaxed, at 0 K", "program": "dft", "known_error": "In our tests of r²SCAN on semiconductors and insulators without moments, the bulk modulus was typically 6% from the measured one (167 crystals), and the shear modulus 4%, mostly too high (57)."}, "notes": ["The constants are the independent ones, in Voigt's notation, with x along a and y in the plane of a and b.", "The first three moduli are a polycrystal's, as Hill's means of Reuss's and Voigt's bounds, and they give the sound speeds and the Debye temperature. The hydrostatic bulk modulus is a single crystal's, in the limit of zero pressure. The minimum conductivity is Cahill's estimate of what vibrations alone would carry in the same solid fully disordered, at high temperature, and isn't the crystal's.", "An elastically stable crystal can still have unstable vibrations.", "The remaining notes are on the crystal's structure and ground state.", "The gap in r²SCAN is typically 20 to 30% too narrow, by our tests."], "caution": "Some of these results are doubtful; see the notes after them.", "structure": {"cell": {"a": 9.569, "b": 5.561, "c": 6.155, "beta": 99.03}, "sites": [["Na", "2a", 0, 0, 0], ["Na", "2c", 0, 0, 0.5], ["Ba", "4i", 0.3336, 0, 0.2571], ["B", "4i", 0.332, 0, 0.7485], ["O", "4i", 0.2016, 0, 0.8198], ["O", "8j", 0.1024, 0.2857, 0.2896]], "relaxed_in": "r²SCAN", "starting_structure": "a measured one from the Crystallography Open Database"}, "values": {"bulk_modulus_GPa": 72.6, "shear_modulus_GPa": 29.7, "young_modulus_GPa": 78.5, "poisson_ratio": 0.32, "elastically_stable": true, "elastic_constants_GPa": {"C11": 163, "C12": 53.9, "C13": 36.1, "C22": 167, "C23": 32.0, "C33": 103, "C44": 7.3, "C55": 29.7, "C66": 54.9, "C15": -6.3, "C25": -3.1, "C35": 1.5, "C46": -6.0}, "density_g_per_cm3": 4.5, "hydrostatic_bulk_modulus_GPa": 70.0, "bulk_modulus_bounds_GPa": [70.0, 75.2], "shear_modulus_bounds_GPa": [20.4, 39.1], "universal_anisotropy_index": 4.7, "bulk_over_shear_modulus": 2.44, "young_moduli_along_x_y_z_GPa": [138, 145, 91.9], "linear_compressibilities_along_x_y_z_per_TPa": [3.36, 3.5, 7.44], "longitudinal_sound_speed_km_per_s": 4.99, "transverse_sound_speed_km_per_s": 2.57, "mean_sound_speed_km_per_s": 2.88, "debye_temperature_K": 360, "minimum_lattice_thermal_conductivity_W_per_m_K": 1.0}, "ground_state": {"method": "r²SCAN", "program": "dft", "energy_above_hull_meV_per_atom": 0, "magnetic_order": "none"}, "notes_on_the_results": {"notes": ["The crystal is so anisotropic that its polycrystal's shear modulus, and what follows from that, is only a rough guide."]}, "run_times": {"this_property": ["r²SCAN relaxation in a fixed cell for the elastic constants, 2 runs (12 atoms, 135 k-points): 23 s (5 steps) and 24 s (4 steps) on 4 vCPUs.", "r²SCAN relaxation in a fixed cell for the elastic constants, 6 runs (12 atoms, 135 k-points): from 8 s to 29 s (both of those: 5 steps) on 16 vCPUs, summing to 80 s.", "r²SCAN relaxation in a fixed cell for the elastic constants (12 atoms, 135 k-points, 5 steps): 4 s on one H100 GPU.", "Together these used 24 vCPU-minutes and 4 s of an H100."]}}